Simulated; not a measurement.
{"formula": "SrInF5", "space_group": "C2/c", "property": "elastic stiffness", "method": {"name": "r²SCAN, from the stresses under strains of about 1% with the atoms relaxed, at 0 K", "program": "dft", "known_error": "In our tests of r²SCAN on semiconductors and insulators without moments, the bulk modulus was typically 6% from the measured one (167 crystals), and the shear modulus 4%, mostly too high (57)."}, "notes": ["The constants are the independent ones, in Voigt's notation, with x along a and y in the plane of a and b.", "The first three moduli are a polycrystal's, as Hill's means of Reuss's and Voigt's bounds, and they give the sound speeds and the Debye temperature. The hydrostatic bulk modulus is a single crystal's, in the limit of zero pressure. The minimum conductivity is Cahill's estimate of what vibrations alone would carry in the same solid fully disordered, at high temperature, and isn't the crystal's.", "An elastically stable crystal can still have unstable vibrations.", "The remaining notes are on the crystal's structure and ground state.", "The gap of a halide in r²SCAN is typically 25 to 35% too narrow, by our tests."], "values": {"bulk_modulus_GPa": 94.5, "shear_modulus_GPa": 39.7, "young_modulus_GPa": 104, "poisson_ratio": 0.32, "elastically_stable": true, "elastic_constants_GPa": {"C11": 152, "C12": 65.6, "C13": 80.0, "C22": 161, "C23": 63.3, "C33": 128, "C44": 37.3, "C55": 64.1, "C66": 32.5, "C15": 5.5, "C25": 16.9, "C35": 3.1, "C46": 10.5}, "density_g_per_cm3": 5.54, "hydrostatic_bulk_modulus_GPa": 93.7, "bulk_modulus_bounds_GPa": [93.7, 95.4], "shear_modulus_bounds_GPa": [37.1, 42.2], "universal_anisotropy_index": 0.72, "bulk_over_shear_modulus": 2.38, "young_moduli_along_x_y_z_GPa": [96.5, 120, 79.1], "linear_compressibilities_along_x_y_z_per_TPa": [2.83, 3.47, 4.37], "longitudinal_sound_speed_km_per_s": 5.16, "transverse_sound_speed_km_per_s": 2.68, "mean_sound_speed_km_per_s": 2.99, "debye_temperature_K": 382, "minimum_lattice_thermal_conductivity_W_per_m_K": 1.1}, "structure": {"cell": {"a": 4.264, "b": 15.231, "c": 5.497, "beta": 92.7}, "sites": [["Sr", "4e", 0, 0.1726, 0.25], ["In", "4e", 0, 0.4244, 0.25], ["F", "4e", 0, 0.8763, 0.25], ["F", "8f", 0.0095, 0.3139, 0.0044], ["F", "8f", 0.2346, 0.4658, 0.5988]], "relaxed_in": "r²SCAN", "starting_structure": "a calculated one, made by putting other elements into a structure from the Materials Project or the Crystallography Open Database and relaxing it with the learned potential PET-OMat"}, "ground_state": {"method": "r²SCAN", "program": "dft", "energy_above_hull_meV_per_atom": 0, "magnetic_order": "none"}, "run_times": {"this_property": ["r²SCAN relaxation in a fixed cell for the elastic constants, 6 runs (14 atoms, 108 k-points): from 15 s to 49 s (both of those: 5 steps) on 4 vCPUs, summing to 3.5 min.", "r²SCAN relaxation in a fixed cell for the elastic constants, 3 runs (14 atoms, 108 k-points): from 10 s (4 steps) to 20 s (5 steps) on 16 vCPUs (AMD EPYC), summing to 42 s.", "Together these used 25 vCPU-minutes."]}}